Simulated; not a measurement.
{"formula": "C5H9N9O2S", "space_group": "P-1", "property": "relaxed structure and formation energy", "method": {"name": "r²SCAN+rVV10", "program": "dft", "known_error": "On molecular and organic crystals with hydrogen in our tests, none with a Hubbard U, it put 14 formation energies 0.1 eV per atom below their measured enthalpies, and made volumes 5% too small, on average. Its competing phases and elements may have used any of our builds. Put on one zero, their energies agreed within 0.13 meV per atom in nine of ten, but about one magnetic run in fifty ended in another state."}, "notes": ["The hull is built from a list of measured and predicted phases of these elements, in the same method. Most of those were relaxed by a learned potential and then loosely by DFT, which in a few left the potential's cell as it was.", "The formation energy leaves out zero-point energy, which matters with so much hydrogen, and in our tests those of compounds rich in N–H bonds lay 0.06 to 0.19 eV per atom below their measured enthalpies.", "The cohesive energy is relative to free atoms, and not to free molecules.", "An organic compound can lie far above the hull and still keep, since its bonds change only over high barriers.", "The groups are judged by their atoms' distances, and leave out bonds to metals.", "A label such as C1 counts that element's sites, in the structure's order.", "The formation energy is relative to graphite, H₂ molecules, O₂ molecules, N₂ molecules and orthorhombic S₈.", "Our list of phases has no other structure of this formula, so none was compared.", "In a crystal of molecules, the gap in r²SCAN+rVV10 was typically 35 to 45% narrower than by G₀W₀ in our tests."], "values": {"formation_energy_eV_per_atom": -0.025, "energy_above_hull_meV_per_atom": 359, "cohesive_energy_eV_per_atom": 4.31, "band_gap_eV": 2.59, "gap_is_direct": false, "least_direct_gap_eV": 2.97, "density_g_per_cm3": 1.73, "volume_Å3_per_atom": 9.56, "magnetic_order": "none", "covalent_groups_of_non_metals_per_formula_unit": {"C3H3N9O": 1, "C2H6OS": 1}, "dimensions_of_bonding": 0, "is_polar": false, "nearest_neighbours_Å": {"H–O": 1.02, "H–N": 1.03, "C–H": 1.09, "C–N": 1.29, "N–N": 1.3, "O–S": 1.54}, "neighbours": {"C1 and C3": "2 N at 1.33 to 1.35 Å and 1 C at 1.45 to 1.46 Å", "C2": "1 N at 1.29 Å and 2 C at 1.45 and 1.46 Å", "C4 and C5": "3 H at 1.09 Å and 1 S at 1.78 Å", "H1": "1 N at 1.04 Å, facing 1 O at 1.71 Å (N–H···O 166°)", "H2, H3, H5, H6, H7 and H8": "1 C at 1.09 Å", "H4": "1 N at 1.03 Å, facing 1 N at 1.98 Å (N–H···N 151°)", "H9": "1 O at 1.02 Å, facing 1 O at 1.53 Å (O–H···O 167°)", "O1": "1 H at 1.02 Å and 1 N at 1.34 Å", "O2": "1 H at 1.53 Å (bonded to another atom) and 1 S at 1.54 Å", "N1 and N5": "1 H at 1.03 to 1.04 Å, 1 N at 1.33 Å and 1 C at 1.34 to 1.35 Å (N–N–C 108 to 109°)", "N2, N4, N7 and N9": "2 N at 1.30 to 1.34 Å (107 to 111° apart)", "N3 and N8": "1 C at 1.33 Å and 1 N at 1.34 Å (C–N–N 106°)", "N6": "1 C at 1.29 Å and 1 O at 1.34 Å (C–N–O 114°)", "S": "1 O at 1.54 Å and 2 C at 1.78 Å"}, "lowest_mixture_of_other_formulas": [{"formula": "NH4CH2O2N", "space_group": "Ibam", "share_of_atoms": 0.423, "formation_energy_eV_per_atom": -0.731, "structure_is_from": "the Materials Project"}, {"formula": "N2", "space_group": "P4_2/mnm", "share_of_atoms": 0.2, "formation_energy_eV_per_atom": -0.047, "structure_is_from": "the Materials Project"}, {"formula": "C3H6N6", "space_group": "P2_1/c", "share_of_atoms": 0.135, "formation_energy_eV_per_atom": -0.23}, {"formula": "C", "share_of_atoms": 0.127}, {"formula": "(NH4)2S5", "space_group": "P2_1/c", "share_of_atoms": 0.115, "formation_energy_eV_per_atom": -0.3, "structure_is_from": "the Materials Project"}], "energy_above_that_mixture_meV_per_atom": 359}, "measured": ["Measured at 150 K: a = 4.399 Å, b = 10.477 Å, c = 12.184 Å, α = 68.81°, β = 84.90° and γ = 89.12° (Chand et al., Journal of Materials Chemistry A, 2013; COD 7239553). The relaxed volume is 4.6% smaller. In the measured cell, the relaxed fractional coordinates put every atom but H within 0.12 Å of its measured place, and every H within 0.26 Å. A measured place of H is often rough, above all where it was found with X-rays, which hardly see H and put it too near the atom that it is bonded to.", "Measured: volume 10.03 Å³/atom (150 K, diffraction)."], "structure": {"cell": {"a": 4.359, "b": 10.285, "c": 12.067, "alpha": 67.63, "beta": 84.34, "gamma": 90.44}, "sites": [["C", "2i", 0.0239, 0.2321, 0.2715], ["C", "2i", 0.0645, 0.7235, 0.629], ["C", "2i", 0.0686, 0.2111, 0.4837], ["C", "2i", 0.3439, 0.8306, 0.1143], ["C", "2i", 0.3517, 0.5676, 0.1109], ["H", "2i", 0.1199, 0.6959, 0.3899], ["H", "2i", 0.0936, 0.8166, 0.1232], ["H", "2i", 0.1012, 0.5581, 0.13], ["H", "2i", 0.3638, 0.0746, 0.3323], ["H", "2i", 0.415, 0.9014, 0.1559], ["H", "2i", 0.419, 0.6239, 0.0148], ["H", "2i", 0.4379, 0.8685, 0.0197], ["H", "2i", 0.4547, 0.4655, 0.1434], ["H", "2i", 0.4858, 0.5058, 0.5993], ["O", "2i", 0.3441, 0.5854, 0.56], ["O", "2i", 0.3251, 0.6057, 0.316], ["N", "2i", 0.0243, 0.2374, 0.5851], ["N", "2i", 0.0571, 0.2158, 0.0997], ["N", "2i", 0.0877, 0.7181, 0.8347], ["N", "2i", 0.2017, 0.155, 0.6645], ["N", "2i", 0.2315, 0.1374, 0.2685], ["N", "2i", 0.2589, 0.6246, 0.6524], ["N", "2i", 0.2492, 0.1286, 0.1607], ["N", "2i", 0.273, 0.112, 0.5011], ["N", "2i", 0.3497, 0.0804, 0.6127], ["S", "2i", 0.4959, 0.3344, 0.8111]], "relaxed_in": "r²SCAN+rVV10", "before_relaxation": {"source": "a measured one from the Crystallography Open Database", "space_group": "P-1", "cell": {"a": 4.399, "b": 10.477, "c": 12.184, "alpha": 68.81, "beta": 84.9, "gamma": 89.12}, "sites": [["C", "2i", 0.0323, 0.2342, 0.2704], ["C", "2i", 0.0604, 0.7216, 0.6301], ["C", "2i", 0.0702, 0.2116, 0.4826], ["C", "2i", 0.3416, 0.8298, 0.1158], ["C", "2i", 0.3586, 0.5713, 0.1128], ["H", "2i", 0.109, 0.7038, 0.4046], ["H", "2i", 0.1193, 0.8183, 0.1221], ["H", "2i", 0.1357, 0.5652, 0.1278], ["H", "2i", 0.3399, 0.09, 0.3282], ["H", "2i", 0.3937, 0.8948, 0.1526], ["H", "2i", 0.4148, 0.6157, 0.0278], ["H", "2i", 0.4199, 0.8649, 0.0323], ["H", "2i", 0.4428, 0.4791, 0.1408], ["H", "2i", 0.4495, 0.5154, 0.5826], ["O", "2i", 0.338, 0.5843, 0.5607], ["O", "2i", 0.3401, 0.615, 0.3133], ["N", "2i", 0.0178, 0.2357, 0.5837], ["N", "2i", 0.0715, 0.2175, 0.1001], ["N", "2i", 0.0757, 0.7152, 0.8348], ["N", "2i", 0.1913, 0.1518, 0.6638], ["N", "2i", 0.2371, 0.1386, 0.2687], ["N", "2i", 0.2511, 0.6226, 0.6546], ["N", "2i", 0.2595, 0.1293, 0.1612], ["N", "2i", 0.2747, 0.1139, 0.4985], ["N", "2i", 0.3441, 0.0794, 0.6111], ["S", "2i", 0.4915, 0.3308, 0.8109]]}}, "notes_on_the_results": {"notes": ["DFT reaches this structure both by itself and after a learned potential has taken the relaxation's first steps. No distortion of lower symmetry was looked for, except any that an order of spins or orbitals brings, so the crystal may be unstable against one.", "The strongest bonds, judged by their lengths, form separate C₃H₃ON₉ and C₂H₆OS groups, and the shortest contact between those is H–O at 1.53 Å. Between atoms other than H it is O–O at 2.53 Å.", "The relaxed crystal is itself among the listed phases, and the Materials Project or the COD lists a sample in its space group.", "No moments survive from a start with parallel spins.", "The band gap is indirect, from the zone-boundary point k = (0.5, −0.5, 0) to the zone-boundary point k = (0, 0, 0.5). The least direct gap lies at Γ. Here k is in the reciprocal axes of the conventional cell."]}, "run_times": {"relaxation_and_ground_state": ["The learned potential PET-MAD, first guess at the structure, which DFT may not use (52 atoms): 30 s on 4 vCPUs (Intel Xeon).", "r²SCAN+rVV10 single point, 2 runs (52 atoms, 20 k-points, spin-polarised): 28 to 30 s each on 4 vCPUs (Intel Xeon 6975P-C).", "r²SCAN+rVV10 relaxation, 3 runs (52 atoms): from 7 s (20 k-points, 2 steps) to 47 s (20 k-points, 18 steps) on 16 vCPUs (AMD EPYC), summing to 78 s.", "r²SCAN+rVV10 relaxation (52 atoms, 16 k-points, 15 steps): 86 s on 4 vCPUs (Intel Xeon Platinum 8488C).", "r²SCAN+rVV10 single point with band energies, 2 runs (52 atoms, 20 k-points): 14 s (bands at 52 k-points) and 19 s (bands at 107 k-points) on 16 vCPUs (AMD EPYC).", "Together these used 41 vCPU-minutes."]}}